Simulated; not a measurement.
{"formula": "SrAgNpTe3", "space_group": "P2_1/m", "property": "electric field gradients and quadrupole couplings", "method": {"name": "r²SCAN+rVV10", "program": "dft", "known_error": "In our tests on 74 crystals, none a known magnet or with a U, 83 quadrupole couplings lay typically 10% from the measured ones, but small ones can be far off, and in four salts with nearly degenerate d orbitals Fe's Mössbauer splittings were mostly 1.6 to 3 times too large."}, "notes": ["The gradients are for atoms at rest. Vzz is the tensor's principal value of largest size. A coupling is the size of eQVzz/h, for the isotope's tabulated quadrupole moment Q (Stone, IAEA, INDC(NDS)-0833, 2021). A site's number counts its element's sites in the structure's order.", "Spin–orbit coupling is left out, which can move the gradients at and beside Np and Te. In our tests it moved some heavy elements' by next to nothing, and Bi's in Bi₂Se₃ by over half.", "The gradients are those of the magnetic state, whose order, uneven filling of the orbitals or slight distortion can give a site a gradient or an asymmetry that the structure's symmetry forbids. Where it makes a site's atoms differ, the largest is given. An NQR line leaves out the hyperfine field of that order, which would split it.", "The remaining notes are on the crystal's structure and ground state.", "A partly filled 5f shell has several states in r²SCAN, and a calculation can end in one that is up to 0.1 eV per atom above the lowest, with another gap and another ranking of the magnetic orders.", "The ground state's moments on neptunium are the spins alone, without the orbital moments that spin–orbit coupling brings. The real moments on neptunium, and their order, may be quite different, or they may vanish.", "The ground state's two gaps alone don't show whether spin–orbit coupling has inverted the bands.", "With spin–orbit coupling a gap in r²SCAN+rVV10 is usually too narrow, unless the bands are inverted, so it needn't be nearer the real one than the gap without.", "r²SCAN+rVV10 can choose the wrong magnetic order, or give one to a crystal that really has none."], "caution": "Some of these results are doubtful; see the notes after them.", "values": {"sites": {"Ag": {"Vzz_1e21_V_per_m2": 2.08, "asymmetry": 0.28}, "Sr": {"Vzz_1e21_V_per_m2": -2.12, "asymmetry": 0.38, "Vzz_axis": "along b", "isotope": "87Sr", "quadrupole_coupling_size_MHz": 15.7, "highest_NQR_line_MHz": 2.58}, "Np": {"Vzz_1e21_V_per_m2": null}, "Te1": {"Vzz_1e21_V_per_m2": 13.0, "asymmetry": 0.01}, "Te2": {"Vzz_1e21_V_per_m2": -4.21, "asymmetry": 0.16}, "Te3": {"Vzz_1e21_V_per_m2": -20.4, "asymmetry": 0.81}}}, "structure": {"cell": {"a": 9.088, "b": 4.454, "c": 9.946, "beta": 103.74}, "sites": [["Ag", "2e", 0.0813, 0.25, 0.0794], ["Sr", "2e", 0.1914, 0.25, 0.7444], ["Np", "2e", 0.6773, 0.25, 0.6673], ["Te", "2e", 0.0907, 0.25, 0.368], ["Te", "2e", 0.5684, 0.25, 0.3375], ["Te", "2e", 0.7497, 0.25, 0.9891]], "relaxed_in": "r²SCAN+rVV10", "starting_structure": "a calculated one from the Alexandria database"}, "ground_state": {"method": "r²SCAN+rVV10", "program": "dft", "energy_above_hull_meV_per_atom": 7, "magnetic_order": "ferromagnetic", "kind_of_order_is_decided_in_this_method": false}, "notes_on_the_results": {"notes": ["In 10²¹ V/m², Vzz comes out as +5.75 (asymmetry 0.94) at Np. That isn't given as a value, since the f shell may be partly filled, and this calculation can't be relied on for which of its orbitals are filled.", "Where the asymmetry is near 1, Vzz's sign and axis say little.", "The remaining notes are on the crystal's structure and ground state.", "The magnetic order is undecided, since the lowest states are too close to rank with confidence.", "The gap depends on the order: in r²SCAN+rVV10 and on the same k-points, another state, with opposed spins and no net moment, has a gap that is 0.19 eV wider.", "The magnetic order is in doubt, since the runs that ranked the orders may have filled the orbitals differently.", "In r²SCAN+rVV10, a gap as narrow as this crystal's is often half the real one, or less."]}, "run_times": {"this_property": ["r²SCAN+rVV10 single point with electric field gradients (12 atoms, 120 k-points, spin-polarised): 9.1 min on 16 vCPUs (Intel Xeon)."]}}